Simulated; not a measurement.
{"film": "amorphous InGaZnO₄ of low density (5.53 g/cm³)", "defect": "an oxygen vacancy", "method": "Plane-wave PAW DFT in VASP 6.6.1, with the potentials In_d, Ga_d_GW, Zn, O and H, at 450 eV, in a periodic amorphous cell of about 72 metal atoms, made self-consistent at the one k-point (¼, ¼, ¼). Each run begins with a rough one in PBEsol, which in a charged cell gives a BRMIX warning, as it starts from neutral atoms. Every run is a single point at a structure that r²SCAN relaxed in our DFT code, in a cell that a learned potential had quenched. A defect's structure is a minimum from a search about one site. It needn't be the lowest there, nor its charge the stable one. The cell has one defect for about 100 O, and a uniform background cancels any charge. Its O are matched to the perfect film's by the least movement, which also names any vacant site, and a distance from the defect is from the nearest of that site and its H. r²SCAN and LAK are meta-GGAs, and HSE06 is a screened hybrid. A shift is a core electron's binding energy, as XPS sees it, less its element's mean in the perfect cell. An initial-state shift has no hole, and is that of the depth of r²SCAN's 1s level, for the metals too. A shift with the hole comes from the cost in total energy of taking an electron from one atom's O 1s, In 3d, Ga 2p or Zn 2p shell and out of the cell, while the valence electrons relax, without spin, and the atoms and the other core electrons are held. That cost less the 1s level's depth is set against its mean over eight O, or two atoms of that metal, drawn at random from the perfect cell, and the difference is added to the initial-state shift. A defect's cell is aligned with the perfect one on the levels of the half of the atoms that lie furthest from the defect. The atoms described are any hydroxyl's O, the nearest metal to any H on metal and, where electrons are trapped, the nearby metal or pair of metals whose spheres gain most s electrons in r²SCAN. Beside an H, those must also match the metals that hold the electrons in our DFT code. If that leaves no O or no metal, the most changed one is added, which is that within 4 Å whose 1s level the defect moves most, up or down. In, Ga and Zn count as bonded to O within 2.65, 2.35 and 2.5 Å, and to H within 2.45, 2.2 and 2.25, and H to O within 1.3.", "film's_making": "The film is modelled by 8 cubic, periodic and stoichiometric cells of 168 atoms, with no surface and no hydrogen of their own. A learned potential cooled each from a melt, at 10 K/ps from 1,900 to 700 K, in a swollen box that it then released, which left it less dense, with wider voids. r²SCAN relaxed the cells to zero pressure, though a cube keeps a shear stress of about 1 GPa, and aged them: it put a vacancy (neutral, and +2) or a proton at each O, or a hydride beside each metal atom, relaxed, undid that and relaxed again, and kept any form that was over 0.04 eV lower with no O–O or metal–metal bond. A wider search can still find lower ones. A sputtered or ALD film isn't made so, and its structure may differ.", "known_errors": "An initial-state shift can have the wrong sign beside a defect: in our first 450 or so defects, r²SCAN's hole added 0.4 to 1.0 eV at a hydroxyl, and took 0.3 to 1.0 eV from a metal with trapped electrons, 0.2 ± 0.1 from a hydride's metal and 0.1 ± 0.2 from an O beside a vacancy. Beside a charged defect that was alone, with no free carriers, the shifts would be roughly 0.2 eV higher for each positive charge and lower for each negative one, which can be 100% of them, and that isn't added. The few drawn atoms leave the zero of the shifts with a hole unsure by about 0.04 eV, or 8% of a shift of 0.5 eV. In five defects' cells, a cutoff of 600 eV or four k-points moved r²SCAN's shifts by at most 0.01 eV, or 2% of their mean size. Between gases, such shifts were within about 5% of those of PySCF with all electrons, though each metal had only two or three gases. No larger cell was tried, and no second code has repeated a film.", "lab_check": "Against hydroxyls' measured O 1s shifts in eight crystalline hydroxides and oxyhydroxides, r²SCAN's were 14% (0.16 eV) off on average, mostly too small, which passes our bar of 25%. LAK's and HSE06's were 12% off. In amorphous InGaZnO₄, ZnGa₂O₄ and ZnAl₂O₄, seven separations of O 1s from a metal's line, less the same in that metal's own oxide, were 92% (0.23 eV) off in r²SCAN, which misses that bar, though the sources themselves scatter by 0.1 to 0.3 eV. The shifts of metal–metal bonds in GaSe and InSe had the right sign and were 33% too small, but are too few for a test. No shift at a vacancy or a hydride was checked.", "series": "XPS shifts: oxygen vacancies in amorphous InGaZnO₄ of low density (5.53 g/cm³)", "cell": {"name": "cell 2, site 166", "atoms_with_no_defect": "In24 Ga24 Zn24 O96", "side_Å": 12.94, "film's_density_g/cm³": 5.53}, "charge": "+2", "metals_about_the_vacant_site_in_the_perfect_film": "In3Ga", "atoms_within_4_Å_of_the_defect_or_described_below,_by_their_numbers_in_this_cell,_xyz_in_Å": "the vacant site: 0.00 0.00 0.00; O 104: 0.75 -1.38 0.14; In 2: -1.06 -0.79 1.10; O 119: -2.04 0.31 -0.56; Ga 43: -1.17 -0.10 -2.18; In 0: 0.27 2.22 1.09; O 143: -0.49 0.77 2.32; In 13: 2.53 -0.40 -0.27; O 89: 2.11 1.60 0.09; O 126: 0.23 1.05 -2.68; Zn 65: 0.77 -2.52 -1.45; O 121: -0.89 -1.89 -2.35; O 109: -0.21 3.05 -0.75; O 165: -2.43 -2.18 0.33; O 83: 2.24 -1.23 -2.20; O 91: -0.65 -2.41 2.54; In 18: 1.57 2.83 -1.76; In 20: -3.69 -1.13 -0.91", "about_this_form": ["The film doesn't go back once this defect is undone, so its changes include a lasting rearrangement."], "atoms": [{"line": "O 1s of atom 89", "is": "the most changed O within 4 Å", "neighbours_(and_how_many_O_each_metal_has)": "In at 2.08 Å (4 O), In at 2.18 Å (5 O), In at 2.28 Å (6 O), In at 2.33 Å (5 O)", "from_the_defect_Å": 2.65, "in_the_perfect_film": "In at 2.09 Å (5 O), In at 2.21 Å (6 O), In at 2.22 Å (6 O), In at 2.45 Å (6 O)", "moved_from_there_Å": 0.13, "initial-state_shift_in_r²SCAN_eV": 0.24, "of_which_the_change_from_the_perfect_film_eV": 0.4, "shift_with_the_hole_eV": {"r²SCAN": -0.1, "LAK": -0.09, "HSE06": -0.08}}, {"line": "In 3d of atom 20", "is": "the most changed metal within 4 Å", "neighbours": "O at 2.06, 2.13, 2.14, 2.19 and 2.22 Å; nearest metal Ga at 3.00 Å", "from_the_defect_Å": 3.96, "in_the_perfect_film": "O at 2.11, 2.16, 2.16, 2.19, 2.24 and 2.30 Å; nearest metal Zn at 3.13 Å", "moved_from_there_Å": 0.1, "initial-state_shift_in_r²SCAN_eV": 0.25, "of_which_the_change_from_the_perfect_film_eV": 0.5, "shift_with_the_hole_eV": {"r²SCAN": 0.2, "LAK": 0.19, "HSE06": 0.21}}], "other_atoms_within_4_Å": {"columns": "the atom (and its neighbours), its distance from the defect in Å, its initial-state shift in r²SCAN, and the change in that from the perfect film, in eV", "rows": ["O 104 (In2Zn, was InGaZn) 1.57 -0.48 -0.04", "In 2 (6 O, was 5 O) 1.72 -0.32 -0.07", "O 119 (In2Ga, was In3Zn) 2.13 -0.01 0.33", "Ga 43 (4 O) 2.48 -0.09 0.16", "In 0 (5 O, was 6 O) 2.49 0.01 0.04", "O 143 (In3Zn) 2.49 0.08 0.11", "In 13 (4 O, was 5 O) 2.57 0.25 0.13", "O 126 (In2Ga2) 2.89 0.22 -0.14", "Zn 65 (4 O) 3.00 0.01 0.06", "O 121 (InGaZn) 3.14 -0.39 0.15", "O 109 (In2Zn) 3.15 -0.12 0.14", "O 165 (In3) 3.28 -0.34 0.06", "O 83 (In2Zn2) 3.37 -0.12 0.23", "O 91 (In2GaZn) 3.56 0.10 -0.22", "In 18 (6 O) 3.68 -0.09 0.02"]}, "initial-state_shifts_in_r²SCAN_of_the_cell's_95_O": {"mean_change_from_the_perfect_film_of_the_10_within_4_Å_eV": 0.1, "greatest_eV": {"here": 0.85, "at_the_same_sites_in_the_perfect_film": 0.8}, "number_over_+0.8_eV": {"here": 1, "at_the_same_sites_in_the_perfect_film": 1}}, "rough_addition_to_the_shifts_beside_the_defect_if_it_were_alone,_with_no_background_or_free_carriers,_as_a_point_charge_in_the_film's_calculated_static_permittivity_eV": 0.47, "mean_seconds_for_one_hole_on_16_vCPUs,_with_the_last_two_starting_from_r²SCAN's_orbitals": {"the start in PBEsol": 216, "r²SCAN": 354, "LAK": 434, "HSE06": 2482}, "run_times": ["r²SCAN ground state, with core levels and field gradients, in VASP, 2 runs (167 to 168 atoms): 693 to 1,280 s each on 16 vCPUs (AMD EPYC, Intel Xeon).", "single points with a core hole in r²SCAN, then LAK, then HSE06, in VASP, 2 runs (167 atoms): 2,902 to 4,073 s each on 16 vCPUs (AMD EPYC).", "LAK ground state, with core levels and field gradients, in VASP (167 atoms): 768 s on 16 vCPUs (Intel Xeon).", "HSE06 ground state, with core levels and field gradients, in VASP (167 atoms): 4,264 s on 16 vCPUs (AMD EPYC)."]}